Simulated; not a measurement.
{"formula": "Rb3BS3", "space_group": "P2_1/c", "property": "electronic permittivity and Born charges", "method": {"name": "HSE06 perturbation theory, with the ions held, on the structure from r²SCAN+rVV10", "program": "dft", "known_error": "In our tests of HSE06 on 19 crystals without moments, the electronic permittivity was typically 2% from the measured one, and at worst 35% too low."}, "notes": ["The indices and the reflectance, at normal incidence, hold well below the gap and above the vibrations, and the polarisability is by Clausius and Mossotti's relation. A single permittivity is a mean over directions, and the single index and the reflectance follow from the mean electronic permittivity. The principal indices are listed lowest first, and the birefringence is their spread.", "Tensors have x along a and y in the plane of a and b, and a Born tensor is that of the atom at its site's listed position, with a row for each direction of the field. An element's sites are numbered in the structure's order.", "The structure's stability wasn't tested in HSE06.", "The remaining notes are on the crystal's structure and ground state.", "The gap in r²SCAN+rVV10 is typically 20 to 30% too narrow, by our tests."], "caution": "The crystal's structure or ground state is in some doubt; see the notes after the results.", "values": {"electronic_permittivity": 3.14, "refractive_index": 1.77, "principal_refractive_indices": [1.743, 1.758, 1.814], "birefringence": 0.071, "reflectance_below_the_gap": 0.078, "electronic_polarisability_Å3_per_formula_unit": 20.2, "electronic_permittivity_tensor": [[3.2, 0, -0.12], [0, 3.09, 0], [-0.12, 0, 3.13]], "born_charges_e": [{"site": "Rb1", "mean": 1.15, "tensor": [[1.09, 0.06, -0.03], [0.1, 1.12, 0.01], [-0.02, -0.02, 1.23]]}, {"site": "Rb2", "mean": 1.22, "tensor": [[1.11, 0.03, 0.01], [0.01, 1.37, 0.14], [-0.06, 0.06, 1.17]]}, {"site": "Rb3", "mean": 1.19, "tensor": [[1.25, -0.14, 0.06], [-0.13, 1.13, -0.09], [0.13, -0.05, 1.19]]}, {"site": "B", "mean": 1.41, "tensor": [[1.79, -0.74, -0.63], [-0.88, 1.1, -1.04], [-0.6, -1.07, 1.35]]}, {"site": "S1", "mean": -1.66, "tensor": [[-2.07, -0.71, -0.05], [-0.69, -1.69, -0.1], [-0.04, -0.13, -1.21]]}, {"site": "S2", "mean": -1.66, "tensor": [[-1.27, -0.11, -0.03], [-0.12, -1.83, -0.69], [-0.06, -0.68, -1.89]]}, {"site": "S3", "mean": -1.65, "tensor": [[-1.9, -0.03, 0.67], [0.02, -1.2, 0.07], [0.65, 0.14, -1.83]]}]}, "structure": {"cell": {"a": 10.107, "b": 6.345, "c": 13.029, "beta": 103.33}, "sites": [["Rb", "4e", 0.0364, 0.222, 0.3588], ["Rb", "4e", 0.2574, 0.6494, 0.4931], ["Rb", "4e", 0.4009, 0.0619, 0.2996], ["B", "4e", 0.2331, 0.1199, 0.6274], ["S", "4e", 0.0827, 0.2136, 0.1179], ["S", "4e", 0.2814, 0.5735, 0.2349], ["S", "4e", 0.3409, 0.1536, 0.5334]], "relaxed_in": "r²SCAN+rVV10", "starting_structure": "a measured one from the Crystallography Open Database"}, "ground_state": {"method": "r²SCAN+rVV10", "program": "dft", "energy_above_hull_meV_per_atom": 0, "magnetic_order": "none"}, "notes_on_the_results": {"notes": ["The remaining notes are on the crystal's structure and ground state.", "Learned potentials relaxed some other structures of this formula and put them higher, and DFT didn't calculate them, so one may still be lower."]}, "run_times": {"this_property": ["HSE06 single point (28 atoms, 4 k-points): 16 s on 16 vCPUs (AMD EPYC).", "HSE06 DFPT permittivity and Born charges with their ground state (28 atoms, 4 k-points, further k-points of its own for the field's response): 94 s on 32 vCPUs (Intel Xeon).", "Together these used 54 vCPU-minutes."]}}